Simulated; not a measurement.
{"formula": "CsZnIn2Br5", "space_group": "I4/mcm", "property": "Bader charges", "method": {"name": "r²SCAN+rVV10, with Bader's analysis of the density", "program": "our DFT code", "known_error": "In our tests on over 100 crystals, our DFT code's and VASP's mean charges of an element differed by 0.01 e in the median, and by about 0.3 e at most, in perchlorates, where our DFT code's match a calculation with all the electrons."}, "notes": ["Sites are numbered by element in the order of the structure's list, and are given only where an element's atoms differ by 0.05 e or more.", "A Bader charge is not an oxidation state: in a salt it's usually smaller, and in an alloy it also counts how the atoms share the space.", "Our own script averages the atoms' charges, and gives any maximum of the density on a bond between two like atoms of a non-metal or metalloid to those atoms.", "The remaining notes are on the crystal's structure and ground state.", "The gap of a halide in r²SCAN+rVV10 is typically 25 to 35% too narrow, by our tests."], "values": {"mean_charges_e": {"Cs": 0.84, "Zn": 1.0, "In": 0.75, "Br": -0.67}, "charges_of_unlike_sites_e": {"Br1": -0.73, "Br2": -0.65}, "mean_basin_volumes_Å3": {"Cs": 35.8, "Zn": 13.6, "In": 29.5, "Br": 36.5}}, "structure": {"cell": {"a": 8.793, "c": 15.051}, "sites": [["Cs", "4a", 0, 0, 0.25], ["Zn", "4b", 0, 0.5, 0.25], ["In", "8h", 0.1592, 0.6592, 0], ["Br", "4c", 0, 0, 0], ["Br", "16l", 0.1511, 0.6511, 0.3504]], "relaxed_in": "r²SCAN+rVV10", "starting_structure": "a calculated one from the Alexandria database"}, "ground_state": {"method": "r²SCAN+rVV10", "program": "our DFT code", "energy_above_hull_meV_per_atom": 3, "magnetic_order": "none"}, "run_times": {"this_property": ["Our DFT code, r²SCAN+rVV10 single point with Bader charges (18 atoms, 75 k-points): 47 s on 4 vCPUs (Intel Xeon)."]}}